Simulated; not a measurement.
{"formula": "GaPSe2S2", "space_group": "P222", "property": "orbital make-up of the electronic states", "method": {"name": "r²SCAN+rVV10, with Löwdin's projections of the states", "program": "our DFT code", "known_error": "In our tests on 61 crystals, our DFT code and VASP agreed within 0.05 eV on a centre and 1 point on a share nine times in ten, but another choice of orbitals often changes a share by 10 to 60% of itself, and typically moves a centre by 0.1 eV, or by 0.3 for an early metal's d and 0.7 for a metal's p."}, "notes": ["Our DFT code projects the states on free atoms' orbitals, made orthogonal by Löwdin's method, and our own script averages over energy, so counts and shares are approximate.", "A shell's centre is the mean energy of the middle 80% of its filled states, over all its element's atoms, and its marks are the means around their 10% and 90% points. Its count includes its share of the bonds, so a formally empty shell has one too.", "Energies are from the valence-band top, and states are counted down to −17 eV. A shell may have gaps between its marks, so its centre is a mean and needn't be a level. Weight in a distant band can pull a mark far out, and the centre too.", "The shares of the highest filled and the lowest empty state are means over any states that are degenerate with them. Those within 0.3 eV can differ, since a flatter band nearby can outweigh that state.", "The rest of the states lies in shells that aren't named, such as most elements' outer s, or in no orbital, as between the atoms.", "These states are calculated without spin–orbit coupling, which would split Se 4p.", "The remaining notes are on the crystal's structure and ground state.", "The gap in r²SCAN+rVV10 is typically 20 to 30% too narrow, by our tests."], "values": {"filled_shells": {"Ga 4s": {"electrons_per_atom": 1.0, "centre_eV": -7.5, "lower_mark_eV": -14.6, "upper_mark_eV": -4.8}, "Ga 4p": {"electrons_per_atom": 1.7, "centre_eV": null, "lower_mark_eV": null, "upper_mark_eV": -1.8}, "P 3p": {"electrons_per_atom": 2.8, "centre_eV": null, "lower_mark_eV": null, "upper_mark_eV": -4.2}, "Se 4p": {"electrons_per_atom": 4.4, "centre_eV": -2.43, "lower_mark_eV": -6.0, "upper_mark_eV": -0.6}, "S 3p": {"electrons_per_atom": 4.5, "centre_eV": -3.11, "lower_mark_eV": -6.6, "upper_mark_eV": -1.2}}, "shares_within_0.3_eV_of_the_valence_band_top_percent": {"Se 4p": 90, "S 3p": 6, "Ga 4p": 1, "Ga 4s": 1, "the rest": 2}, "shares_within_0.3_eV_of_the_conduction_band_bottom_percent": {"Se 4p": 53, "S 3p": 7, "Ga 4s": 4, "Ga 4p": 4, "P 3p": 3, "the rest": 30}, "shares_of_the_highest_filled_state_percent": {"Se 4p": 93, "S 3p": 6, "the rest": 1}, "shares_of_the_lowest_empty_state_percent": {"Se 4p": 63, "Ga 4s": 7, "S 3p": 1, "the rest": 29}}, "structure": {"cell": {"a": 5.777, "b": 6.03, "c": 9.221}, "sites": [["Ga", "1a", 0, 0, 0], ["Ga", "1f", 0.5, 0, 0.5], ["P", "1b", 0.5, 0, 0], ["P", "1h", 0.5, 0.5, 0.5], ["Se", "4u", 0.2748, 0.2729, 0.3729], ["S", "4u", 0.2764, 0.1969, 0.8806]], "relaxed_in": "r²SCAN+rVV10", "starting_structure": "a calculated one, made by putting other elements into a structure from the Materials Project or the Crystallography Open Database and relaxing it with the learned potential PET-OMat"}, "ground_state": {"method": "r²SCAN+rVV10", "program": "our DFT code", "energy_above_hull_meV_per_atom": 54, "magnetic_order": "none"}, "notes_on_the_results": {"notes": ["Part of Ga 4p lies far down, among the s bands, which pull its lower mark down to −14.7 eV, and can pull its centre too, which comes out at −6.32 eV, so neither is given as a value.", "Part of P 3p lies far down, among the s bands, which pull its lower mark down to −13.6 eV, and can pull its centre too, which comes out at −7.26 eV, so neither is given as a value."]}, "run_times": {"this_property": ["Our DFT code, r²SCAN+rVV10 single point with density of states (12 atoms, 60 k-points, 540-point k-mesh for the density of states): 34 s on 16 vCPUs (AMD EPYC)."]}}